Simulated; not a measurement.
{"formula": "CuScAs2O7", "space_group": "C2", "property": "effective masses", "method": {"name": "r²SCAN without spin–orbit coupling or phonons, as the bare bands' conductivity masses, averaged over each edge's carriers at 300 K", "program": "The DFT code and BoltzTraP2 26.3.1"}, "notes": ["A carrier's mass is the harmonic mean over directions.", "The distance to the next band is the least at one k-point, among the states within 0.1 eV of the edge.", "Values are capped at 50 mₑ. A heavier mass is only rough, and the interpolation's noise can make it far too light.", "Coordinates of k are in the reciprocal axes of the conventional cell.", "The remaining notes are on the crystal's structure and ground state.", "r²SCAN binds monovalent Cu in oxides too weakly against divalent Cu and the metal, by about 0.1 eV for each Cu atom in our test against measurement. So it makes Cu₂O unstable against CuO and Cu, though the real one is stable.", "r²SCAN puts Cu's and Ag's filled d levels too high, so such a compound's gap is typically 0.8 to 1.5 eV too narrow, and can close."], "caution": "Some of these results are doubtful; see the notes after them.", "structure": {"cell": {"a": 6.86, "b": 8.476, "c": 4.922, "beta": 103.93}, "sites": [["Cu", "2a", 0, 0, 0], ["Sc", "2a", 0, 0.6251, 0], ["As", "4c", 0.2104, 0.2865, 0.4104], ["O", "2b", 0, 0.2044, 0.5], ["O", "4c", 0.1155, 0.8075, 0.2853], ["O", "4c", 0.1559, 0.4624, 0.2656], ["O", "4c", 0.246, 0.1485, 0.1795]], "relaxed_in": "r²SCAN", "starting_structure": "a calculated one from the Open Quantum Materials Database"}, "values": {"electron_mass_mₑ": 0.48, "electron_masses_by_direction_mₑ": {"at 9° from [101]": 0.43, "at 11° from [10−1]": 0.49, "along b": 0.56}, "electron_density_of_states_mass_mₑ": 0.48, "effective_density_of_conduction_states_at_300_K_per_cm3": 8.3e+18, "conduction_bottom_at": "Γ", "distance_to_the_next_conduction_band_eV": 1.79, "hole_mass_mₑ": 5.6, "hole_masses_by_direction_mₑ": {"at 22° from [101]": 3.2, "along b": 4.9, "at 3° from [10−1]": "over 50"}, "hole_density_of_states_mass_mₑ": 9.9, "effective_density_of_valence_states_at_300_K_per_cm3": 7.8e+20, "valence_top_at": "zone-boundary point k = (0, 0, 0.5)", "distance_to_the_next_valence_band_eV": 0.59}, "ground_state": {"method": "r²SCAN", "program": "dft", "energy_above_hull_meV_per_atom": 60, "magnetic_order": "none"}, "notes_on_the_results": {"notes": ["Holes, whose edge lies at the zone-boundary point k = (0, 0, 0.5): 3.17 mₑ at 22° from [101], 4.88 along b and 69 at 3° from [10−1], with a harmonic mean of 5.61. Their density-of-states mass, with all bands and valleys, is 9.86 mₑ. At the edge's own wavevector, the next band lies 0.69 eV lower. Among the states within 0.1 eV of the edge, that vertical distance falls to about 0.59 eV.", "The gap of these bands, 0.57 eV, is well under HSE06's with spin–orbit coupling, 2.12, so their edges may be other states than the real ones, or have other shapes."], "on_the_method": {"known_error": "We have no test on bands as narrow as its holes', whose masses depend strongly on the functional, and whose real carriers often hop as small polarons."}}, "run_times": {"this_property": ["r²SCAN single point with band energies, 5 runs (11 atoms, 200 k-points): from 12 s (bands at 113 k-points) to 21 s (bands at 320 k-points) on 16 vCPUs (AMD EPYC), summing to 77 s.", "BoltzTraP2, band interpolation and Boltzmann transport (11 atoms, 2 bands, 511 irreducible k-points): 7 s on 4 vCPUs (AMD EPYC).", "Together these used 21 vCPU-minutes."]}}